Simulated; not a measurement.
{"formula": "SnGe", "space_group": "P6_3mc", "property": "band gap", "method": {"name": "HSE06, without phonons or spin–orbit coupling, but for the values that name the coupling", "program": "dft", "known_error": "In our tests HSE06 closed several narrow gaps, of up to 0.3 eV, and an optical one of 0.75 eV. A zero can also be false where the real crystal has a lower symmetry."}, "notes": ["The remaining notes are on the crystal's structure and ground state.", "r²SCAN puts grey tin, the reference for Sn, about 0.1 eV per atom too far below white tin, the metal (against the real difference in Mehl et al., arXiv:2010.07168). So a metal's formation energy can be about 0.1 eV too high for each Sn atom, as our fit to measured intermetallics also finds, with a wide scatter. That changes its energy above the hull only where elemental Sn is a competing phase."], "caution": "The crystal's structure or ground state is in some doubt; see the notes after the results.", "values": {"band_gap_eV": 0.0, "band_gap_with_spin_orbit_eV": 0.0}, "structure": {"cell": {"a": 4.318, "c": 7.121}, "sites": [["Sn", "2b", "1/3", "2/3", 0], ["Ge", "2b", "1/3", "2/3", 0.3742]], "relaxed_in": "r²SCAN", "starting_structure": "a calculated one from the Alexandria database"}, "ground_state": {"method": "r²SCAN", "program": "dft", "energy_above_hull_meV_per_atom": 46, "band_gap_eV": 0.0, "band_gap_with_spin_orbit_eV": 0.0, "magnetic_order": "none"}, "notes_on_the_results": {"notes": ["The bands touch, cross or nearly do, so any gap is under 0.05 eV.", "The band edges aren't followed once the gap has closed, so how far the bands overlap or have crossed is unknown.", "When HSE06 is made self-consistent with spin–orbit coupling, any gap is still under 0.05 eV.", "The remaining notes are on the crystal's structure and ground state.", "Another structure of this formula, one built by analogy with a form of GeSi, in space group F-43m, lies 16 meV per atom below the crystal.", "The ground state's bands, in r²SCAN, touch or overlap only slightly, and that functional can close a real gap."]}, "run_times": {"this_property": ["HSE06 single point with band energies (4 atoms, 196 k-points, bands at 4 k-points): 46 s on 16 vCPUs (AMD EPYC).", "HSE06+SOC single point with band energies, 2 runs (4 atoms, 196 k-points): 3.6 min (bands at 1 k-point) and 3.7 min (bands at 3 k-points) on 16 vCPUs (AMD EPYC).", "Together these used 2.2 vCPU-hours."]}}